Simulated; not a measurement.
{"formula": "Rb2Li2USe4", "space_group": "C2/m", "property": "magnetic ordering temperature, exchange couplings and magnons", "method": {"name": "r²SCAN+rVV10 fit to collinear orders' energies, with a classical Monte Carlo", "program": "The DFT code and UppASD 6.0.2", "known_error": "Our tests had too few crystals with such spins to give its error."}, "notes": ["The couplings are from the energies of collinear orders, with the relaxed crystal held. 14 runs were made, in cells of up to 36 atoms. The k-meshes have 24 to 48 points.", "The Curie–Weiss temperature is much rougher than an ordering temperature, and can have the wrong sign where couplings compete.", "With the same couplings, quantum spins S would have mean-field and Curie–Weiss temperatures (S + 1)/S times as large as these classical ones.", "The remaining notes are on the crystal's structure and ground state.", "A partly filled 5f shell has several states in r²SCAN, and a calculation can end in one that is up to 0.1 eV per atom above the lowest, with another gap and another ranking of the magnetic orders.", "The ground state's moments on uranium are the spins alone, without the orbital moments that spin–orbit coupling brings. The real moments on uranium, and their order, may be quite different, or they may vanish.", "r²SCAN puts the filled 5f levels of uranium too high and the empty ones too low, so the real gap may be much wider than r²SCAN's.", "With spin–orbit coupling a gap in r²SCAN+rVV10 is usually too narrow, so it needn't be nearer the real one than the gap without.", "r²SCAN+rVV10 can choose the wrong magnetic order, or give one to a crystal that really has none."], "caution": "Some of these results are doubtful; see the notes after them.", "structure": {"cell": {"a": 15.434, "b": 4.281, "c": 7.899, "beta": 109.72}, "sites": [["Rb", "4i", 0.137, 0, 0.5631], ["Li", "4i", 0.3184, 0, 0.0125], ["U", "2a", 0, 0, 0], ["Se", "4i", 0.1935, 0, 0.166], ["Se", "4i", 0.4835, 0, 0.2308]], "relaxed_in": "r²SCAN+rVV10", "starting_structure": "a calculated one from the Alexandria database"}, "values": {"neel_temperature_K": null}, "ground_state": {"method": "r²SCAN+rVV10", "program": "dft", "energy_above_hull_meV_per_atom": 0, "magnetic_order": "antiferromagnetic"}, "notes_on_the_results": {"notes": ["The fit is too poor for any of the figures below to be given as a value. Such a misfit comes from couplings of more than two spins, from orbitals that are filled differently in different orders, or from longer couplings than could be fitted.", "They are fitted to E = −Σ J e·e over pairs of unit vectors, so a positive J favours parallel spins. There are 4 couplings, out to 8.6 Å, which take in those of longer bonds. Of the couplings, 3 are too small to tell from none, and taken as none. The fit misses the energies by 1.2 meV per spin, where those energies span 16 meV per spin. The spins are U 2.0 μB, by the orders' net moments. Spin–orbit coupling is left out, and the functional describes the f moments of U badly, so what follows may be far from the truth.", "The chief couplings in meV, each with the first atom's number of such neighbours and how their spins lie: U–U +6.84 (2 at 4.28 Å, opposed).", "All of one atom's couplings add up to: U −13.7 meV. In such a sum each counts as positive where it favours this order. In the model, parallel spins lie 14 meV per spin below this order, with the structure held.", "Cooled in UppASD, the model ends in a spiral or canted state, 14 meV per spin below this order. In that state the U–U pairs at 4.28 Å that are opposed in this order have a mean cosine of +1.00.", "In a classical Monte Carlo (UppASD) it is disordered even at a twenty-fifth of the 53 K of mean field, so no ordering temperature or magnons are given. Its couplings of over a twentieth of the strongest join the spins only into chains. The Curie–Weiss temperature is +53 K for these classical spins."]}, "run_times": {"this_property": ["r²SCAN+rVV10 single point, 14 runs (spin-polarised): from 14 s (18 atoms, 48 k-points) to 2.0 min (36 atoms, 24 k-points) on 16 vCPUs, summing to 9.1 min.", "UppASD, classical Heisenberg Monte Carlo temperature scan with the model's ground state (2 spins and 2 couplings per cell, supercells of some thousands of spins): 20 s on 16 vCPUs (AMD EPYC).", "Together these used 2.5 vCPU-hours."]}}